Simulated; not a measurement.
{"series": "Ions by the loss of Me from MMe(OMe), in the gas", "what_changes": "the central atom, M", "about": "These values are gathered from the members' own records, and the series may have further members that aren't given here. A pair of members is compared in the methods that have both. The methods disagree on it if two put it in opposite orders, each by more than any stated margin, and it's otherwise too close to tell if one is within that margin. Signs are counted likewise. A percentage is null where the mean size is within the margin. Agreement between methods doesn't show that they're right.", "quantities": [{"quantity": "the threshold at 0 K of dissociative attachment, with the electron on what is lost, in eV", "methods_and_checks": ["A threshold is the least energy that an electron has to bring for the parts at rest, with no barrier or resonance calculated, and a negative one means that the step gives out energy. Single points in PySCF, in a triple-zeta basis with diffuse functions (quadruple zeta for CCSD(T)), on ωB97X-D3(BJ) structures, with a shared spin–orbit shift and, unless the value is vertical, zero-point energy. A member may never have been made. Each ion has the lowest form that any start reached. Other isomers weren't searched for, and may lie lower. Thresholds of attachment aren't checked against measurements."], "members": [{"member": "e⁻ + ZrMe(OMe) → Zr(OMe) + CH3⁻", "note": "The methods disagree on the spin of ZrMe(OMe): the singlet is lower in ωB97M-V, by up to 0.04 eV. The relaxed ZrMe(OMe) is taken as the triplet in every method. In the reference determinant of B2GP-PLYP-D3(BJ), Zr(OMe) is a mixture of spins (⟨S²⟩ is 0.95, against 0.75 for a pure doublet), which makes B2GP-PLYP-D3(BJ) less sure.", "ωB97M-V": 2.69, "PBE0-D3(BJ)": 3.05, "r²SCAN-D4": 2.99, "B2GP-PLYP-D3(BJ)": 2.81, "CCSD(T)": 2.56}, {"member": "e⁻ + HfMe(OMe) → Hf(OMe) + CH3⁻", "ωB97M-V": 2.88, "PBE0-D3(BJ)": 2.93, "r²SCAN-D4": 2.77, "B2GP-PLYP-D3(BJ)": 2.97, "CCSD(T)": 2.87}, {"member": "e⁻ + ZnMe(OMe) → Zn(OMe) + CH3⁻", "ωB97M-V": 3.2, "PBE0-D3(BJ)": 3.19, "r²SCAN-D4": 3.12, "B2GP-PLYP-D3(BJ)": 3.2, "CCSD(T)": 3.26}, {"member": "e⁻ + BMe(OMe) → B(OMe) + CH3⁻", "ωB97M-V": 2.23, "PBE0-D3(BJ)": 2.69, "r²SCAN-D4": 2.68, "B2GP-PLYP-D3(BJ)": 2.44, "CCSD(T)": 2.22}, {"member": "e⁻ + AlMe(OMe) → Al(OMe) + CH3⁻", "ωB97M-V": 1.19, "PBE0-D3(BJ)": 1.54, "r²SCAN-D4": 1.61, "B2GP-PLYP-D3(BJ)": 1.4, "CCSD(T)": 1.28}, {"member": "e⁻ + GaMe(OMe) → Ga(OMe) + CH3⁻", "ωB97M-V": 0.8, "PBE0-D3(BJ)": 1.01, "r²SCAN-D4": 1.03, "B2GP-PLYP-D3(BJ)": 0.91, "CCSD(T)": 0.81}, {"member": "e⁻ + InMe(OMe) → In(OMe) + CH3⁻", "ωB97M-V": 0.61, "PBE0-D3(BJ)": 0.75, "r²SCAN-D4": 0.77, "B2GP-PLYP-D3(BJ)": 0.59, "CCSD(T)": 0.54}, {"member": "e⁻ + SiMe(OMe) → Si(OMe) + CH3⁻", "ωB97M-V": 3.18, "PBE0-D3(BJ)": 3.14, "r²SCAN-D4": 3.05, "B2GP-PLYP-D3(BJ)": 3.11, "CCSD(T)": 3.09}, {"member": "e⁻ + GeMe(OMe) → Ge(OMe) + CH3⁻", "ωB97M-V": 2.75, "PBE0-D3(BJ)": 2.81, "r²SCAN-D4": 2.73, "B2GP-PLYP-D3(BJ)": 2.8, "CCSD(T)": 2.75}, {"member": "e⁻ + SnMe(OMe) → Sn(OMe) + CH3⁻", "ωB97M-V": 2.44, "PBE0-D3(BJ)": 2.49, "r²SCAN-D4": 2.42, "B2GP-PLYP-D3(BJ)": 2.48, "CCSD(T)": 2.44}], "agreement": {"margin": 0.05, "all methods": {"on_each_member's_sign": {"agree": 10, "disagree": 0}, "on_each_pair's_order": {"agree": 39, "disagree": 3, "too_close_to_tell": 3}}, "PBE0-D3(BJ) against ωB97M-V": {"on_each_member's_sign": {"agree": 10, "disagree": 0}, "on_each_pair's_order": {"agree": 41, "disagree": 3, "too_close_to_tell": 1}, "mean_difference": 0.163, "mean_absolute_difference_as_percent_of_the_mean_size": 7.9, "mean_absolute_difference_in_changes_between_members_as_percent_of_their_mean_size": 18.2}, "r²SCAN-D4 against ωB97M-V": {"on_each_member's_sign": {"agree": 10, "disagree": 0}, "on_each_pair's_order": {"agree": 39, "disagree": 3, "too_close_to_tell": 3}, "mean_difference": 0.12, "mean_absolute_difference_as_percent_of_the_mean_size": 8.7, "mean_absolute_difference_in_changes_between_members_as_percent_of_their_mean_size": 23.4}, "B2GP-PLYP-D3(BJ) against ωB97M-V": {"on_each_member's_sign": {"agree": 10, "disagree": 0}, "on_each_pair's_order": {"agree": 42, "disagree": 0, "too_close_to_tell": 3}, "mean_difference": 0.074, "mean_absolute_difference_as_percent_of_the_mean_size": 4.2, "mean_absolute_difference_in_changes_between_members_as_percent_of_their_mean_size": 9.9}, "CCSD(T) against ωB97M-V": {"on_each_member's_sign": {"agree": 10, "disagree": 0}, "on_each_pair's_order": {"agree": 44, "disagree": 0, "too_close_to_tell": 1}, "mean_difference": -0.015, "mean_absolute_difference_as_percent_of_the_mean_size": 2.1, "mean_absolute_difference_in_changes_between_members_as_percent_of_their_mean_size": 6.9}}}, {"quantity": "the threshold at 0 K of dissociative ionisation, in eV", "methods_and_checks": ["A threshold is the least energy that an electron has to bring for the parts at rest, with no barrier or resonance calculated, and a negative one means that the step gives out energy. Single points in PySCF, in a triple-zeta basis with diffuse functions (quadruple zeta for CCSD(T)), on ωB97X-D3(BJ) structures, with a shared spin–orbit shift and, unless the value is vertical, zero-point energy. A member may never have been made. Each ion has the lowest form that any start reached. Other isomers weren't searched for, and may lie lower. The check that follows covers only the members that are marked as within it. On 16 measured thresholds of dissociative ionisation (of halomethanes, three hydrides and three carbonyls), ωB97M-V is off by a mean of 0.25 eV (2.1%), which passes the limit of 3% that was set beforehand, as do its trends."], "members": [{"member": "e⁻ + ZrMe(OMe) → Zr(OMe)⁺ + CH3 + 2 e⁻", "note": "The methods disagree on the spin of ZrMe(OMe): the singlet is lower in ωB97M-V, by up to 0.04 eV. The relaxed ZrMe(OMe) is taken as the triplet in every method.", "ωB97M-V": 8.76, "PBE0-D3(BJ)": 8.75, "r²SCAN-D4": 8.62, "B2GP-PLYP-D3(BJ)": 8.66, "CCSD(T)": 8.74}, {"member": "e⁻ + HfMe(OMe) → Hf(OMe)⁺ + CH3 + 2 e⁻", "note": "In the reference determinant of CCSD(T), Hf(OMe)⁺ is a mixture of spins (⟨S²⟩ is 0.44, against 0.00 for a pure singlet), which makes CCSD(T) less sure.", "ωB97M-V": 9.04, "PBE0-D3(BJ)": 8.99, "r²SCAN-D4": 8.74, "B2GP-PLYP-D3(BJ)": 8.95, "CCSD(T)": 9.07}, {"member": "e⁻ + ZnMe(OMe) → Zn(OMe)⁺ + CH3 + 2 e⁻", "note": "In ωB97M-V the form found of Zn(OMe)⁺ lies 0.17 eV above Zn and OCH3⁺ (rearranged), so it's at best metastable, and a loose complex of those would be lower.", "ωB97M-V": 11.66, "PBE0-D3(BJ)": 11.54, "r²SCAN-D4": 11.5, "B2GP-PLYP-D3(BJ)": 11.51, "CCSD(T)": 11.64}, {"member": "e⁻ + BMe(OMe) → B(OMe)⁺ + CH3 + 2 e⁻", "ωB97M-V": 11.34, "PBE0-D3(BJ)": 11.43, "r²SCAN-D4": 11.24, "B2GP-PLYP-D3(BJ)": 11.22, "CCSD(T)": 11.32}, {"member": "e⁻ + AlMe(OMe) → Al(OMe)⁺ + CH3 + 2 e⁻", "ωB97M-V": 10.08, "PBE0-D3(BJ)": 10.14, "r²SCAN-D4": 9.98, "B2GP-PLYP-D3(BJ)": 9.97, "CCSD(T)": 10.07}, {"member": "e⁻ + GaMe(OMe) → Ga(OMe)⁺ + CH3 + 2 e⁻", "ωB97M-V": 9.76, "PBE0-D3(BJ)": 9.79, "r²SCAN-D4": 9.86, "B2GP-PLYP-D3(BJ)": 9.93, "CCSD(T)": 9.99}, {"member": "e⁻ + InMe(OMe) → In(OMe)⁺ + CH3 + 2 e⁻", "ωB97M-V": 8.91, "PBE0-D3(BJ)": 8.83, "r²SCAN-D4": 8.88, "B2GP-PLYP-D3(BJ)": 8.88, "CCSD(T)": 8.98}, {"member": "e⁻ + SiMe(OMe) → Si(OMe)⁺ + CH3 + 2 e⁻", "ωB97M-V": 9.25, "PBE0-D3(BJ)": 9.42, "r²SCAN-D4": 9.29, "B2GP-PLYP-D3(BJ)": 9.21, "CCSD(T)": 9.35}, {"member": "e⁻ + GeMe(OMe) → Ge(OMe)⁺ + CH3 + 2 e⁻", "ωB97M-V": 9.21, "PBE0-D3(BJ)": 9.27, "r²SCAN-D4": 9.16, "B2GP-PLYP-D3(BJ)": 9.15, "CCSD(T)": 9.27}, {"member": "e⁻ + SnMe(OMe) → Sn(OMe)⁺ + CH3 + 2 e⁻", "ωB97M-V": 8.9, "PBE0-D3(BJ)": 8.87, "r²SCAN-D4": 8.77, "B2GP-PLYP-D3(BJ)": 8.77, "CCSD(T)": 8.91}], "agreement": {"margin": 0.05, "all methods": {"on_each_member's_sign": {"agree": 10, "disagree": 0}, "on_each_pair's_order": {"agree": 40, "disagree": 1, "too_close_to_tell": 4}}, "PBE0-D3(BJ) against ωB97M-V": {"on_each_member's_sign": {"agree": 10, "disagree": 0}, "on_each_pair's_order": {"agree": 43, "disagree": 0, "too_close_to_tell": 2}, "mean_difference": 0.012, "mean_absolute_difference_as_percent_of_the_mean_size": 0.7, "mean_absolute_difference_in_changes_between_members_as_percent_of_their_mean_size": 9.1}, "r²SCAN-D4 against ωB97M-V": {"on_each_member's_sign": {"agree": 10, "disagree": 0}, "on_each_pair's_order": {"agree": 41, "disagree": 1, "too_close_to_tell": 3}, "mean_difference": -0.087, "mean_absolute_difference_as_percent_of_the_mean_size": 1.2, "mean_absolute_difference_in_changes_between_members_as_percent_of_their_mean_size": 11.3}, "B2GP-PLYP-D3(BJ) against ωB97M-V": {"on_each_member's_sign": {"agree": 10, "disagree": 0}, "on_each_pair's_order": {"agree": 42, "disagree": 0, "too_close_to_tell": 3}, "mean_difference": -0.066, "mean_absolute_difference_as_percent_of_the_mean_size": 1.0, "mean_absolute_difference_in_changes_between_members_as_percent_of_their_mean_size": 8.1}, "CCSD(T) against ωB97M-V": {"on_each_member's_sign": {"agree": 10, "disagree": 0}, "on_each_pair's_order": {"agree": 43, "disagree": 0, "too_close_to_tell": 2}, "mean_difference": 0.043, "mean_absolute_difference_as_percent_of_the_mean_size": 0.6, "mean_absolute_difference_in_changes_between_members_as_percent_of_their_mean_size": 7.4}}}, {"quantity": "the threshold at 0 K of dissociative attachment, with the electron on what remains, in eV", "methods_and_checks": ["A threshold is the least energy that an electron has to bring for the parts at rest, with no barrier or resonance calculated, and a negative one means that the step gives out energy. Single points in PySCF, in a triple-zeta basis with diffuse functions (quadruple zeta for CCSD(T)), on ωB97X-D3(BJ) structures, with a shared spin–orbit shift and, unless the value is vertical, zero-point energy. A member may never have been made. Each ion has the lowest form that any start reached. Other isomers weren't searched for, and may lie lower. Thresholds of attachment aren't checked against measurements."], "members": [{"member": "e⁻ + ZrMe(OMe) → Zr(OMe)⁻ + CH3", "note": "The methods disagree on the spin of ZrMe(OMe): the singlet is lower in ωB97M-V, by up to 0.04 eV. The relaxed ZrMe(OMe) is taken as the triplet in every method. In the reference determinant of B2GP-PLYP-D3(BJ), Zr(OMe)⁻ is a mixture of spins (⟨S²⟩ is 2.29, against 2.00 for a pure triplet), which makes B2GP-PLYP-D3(BJ) less sure.", "ωB97M-V": 2.41, "PBE0-D3(BJ)": 2.44, "r²SCAN-D4": 2.35, "B2GP-PLYP-D3(BJ)": 2.54, "CCSD(T)": 2.28}, {"member": "e⁻ + ZnMe(OMe) → Zn(OMe)⁻ + CH3", "ωB97M-V": 1.56, "PBE0-D3(BJ)": 1.51, "r²SCAN-D4": 1.4, "B2GP-PLYP-D3(BJ)": 1.53, "CCSD(T)": 1.61}, {"member": "e⁻ + InMe(OMe) → In(OMe)⁻ + CH3", "ωB97M-V": 0.55, "PBE0-D3(BJ)": 0.45, "r²SCAN-D4": 0.35, "B2GP-PLYP-D3(BJ)": 0.45, "CCSD(T)": 0.45}, {"member": "e⁻ + SiMe(OMe) → Si(OMe)⁻ + CH3", "ωB97M-V": 2.87, "PBE0-D3(BJ)": 2.5, "r²SCAN-D4": 2.28, "B2GP-PLYP-D3(BJ)": 2.68, "CCSD(T)": 2.68}, {"member": "e⁻ + GeMe(OMe) → Ge(OMe)⁻ + CH3", "ωB97M-V": 2.19, "PBE0-D3(BJ)": 1.98, "r²SCAN-D4": 1.78, "B2GP-PLYP-D3(BJ)": 2.13, "CCSD(T)": 2.12}, {"member": "e⁻ + SnMe(OMe) → Sn(OMe)⁻ + CH3", "ωB97M-V": 1.6, "PBE0-D3(BJ)": 1.42, "r²SCAN-D4": 1.23, "B2GP-PLYP-D3(BJ)": 1.56, "CCSD(T)": 1.53}], "agreement": {"margin": 0.05, "all methods": {"on_each_member's_sign": {"agree": 6, "disagree": 0}, "on_each_pair's_order": {"agree": 13, "disagree": 1, "too_close_to_tell": 1}}, "PBE0-D3(BJ) against ωB97M-V": {"on_each_member's_sign": {"agree": 6, "disagree": 0}, "on_each_pair's_order": {"agree": 14, "disagree": 0, "too_close_to_tell": 1}, "mean_difference": -0.147, "mean_absolute_difference_as_percent_of_the_mean_size": 8.4, "mean_absolute_difference_in_changes_between_members_as_percent_of_their_mean_size": 17.4}, "r²SCAN-D4 against ωB97M-V": {"on_each_member's_sign": {"agree": 6, "disagree": 0}, "on_each_pair's_order": {"agree": 13, "disagree": 1, "too_close_to_tell": 1}, "mean_difference": -0.298, "mean_absolute_difference_as_percent_of_the_mean_size": 16.0, "mean_absolute_difference_in_changes_between_members_as_percent_of_their_mean_size": 24.2}, "B2GP-PLYP-D3(BJ) against ωB97M-V": {"on_each_member's_sign": {"agree": 6, "disagree": 0}, "on_each_pair's_order": {"agree": 14, "disagree": 0, "too_close_to_tell": 1}, "mean_difference": -0.0483, "mean_absolute_difference_as_percent_of_the_mean_size": 4.9, "mean_absolute_difference_in_changes_between_members_as_percent_of_their_mean_size": 12.4}, "CCSD(T) against ωB97M-V": {"on_each_member's_sign": {"agree": 6, "disagree": 0}, "on_each_pair's_order": {"agree": 14, "disagree": 0, "too_close_to_tell": 1}, "mean_difference": -0.085, "mean_absolute_difference_as_percent_of_the_mean_size": 5.5, "mean_absolute_difference_in_changes_between_members_as_percent_of_their_mean_size": 9.6}}}]}